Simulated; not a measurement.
{"formula": "SrPTe3", "space_group": "P2_1/c", "property": "point defect", "of": {"defect": "Se on P's site"}, "method": {"name": "r²SCAN+rVV10 supercell at one k-point, searched from several starting structures in PBEsol, corrected for its size, and set against HSE06's band edges", "program": "VASP 6.6.1, with our DFT code for the band edges and the permittivity, and pydefect 0.10.1 for the correction"}, "notes": ["Charges from +1 to −3 were calculated, in a supercell of 60 atoms whose images lie 11.2 Å apart. There, at one mean-value k-point, away from Γ, VASP relaxed 20 defect structures with PBEsol, and then, with r²SCAN+rVV10, the best at each charge that the defect held. A relaxation stops, often at its first step in the second functional, once it is predicted to gain under 4 meV more in the first or 8 meV in the second, and that gain is counted. One that runs out of steps may have up to 50 meV left. The size correction (after Kumagai and Oba) uses a static permittivity of 11.3 to 13.6 by axis.", "The remaining notes are on the crystal's structure and ground state.", "The gap in r²SCAN+rVV10 is typically 20 to 30% too narrow, by our tests."], "caution": "Some of these results are doubtful; see the notes after them.", "values": {"host_band_gap_eV": 1.85, "stable_charges": [1, -1, -3], "further_charges_may_be_stable": true, "transition_levels": [{"charges": "+1/-1", "above_valence_band_eV": 1.1, "below_conduction_band_eV": 0.75}, {"charges": "-1/-3", "above_valence_band_eV": 1.75, "below_conduction_band_eV": 0.1}], "formation_energy_with_fermi_level_at_valence_band_top_eV": {"+1": 0.92, "0": 2.09, "-1": 3.13, "-2": 4.93, "-3": 6.63}, "formation_energy_with_fermi_level_in_mid_gap_eV": 1.84, "growth_for_these_energies": {"favours_the_defect": "most", "chemical_potentials_from_elements_at_0_K_eV": {"Se": -0.69, "P": 0.0}, "in_equilibrium_with": ["the phases into which the crystal would decompose, in its place", "elemental P", "elemental Te", "solid SrTe from the Materials Project", "solid SrSe from the Materials Project"]}, "capture_of_a_carrier": {"charge_before": -1, "captures": "hole", "zero_phonon_line_eV": 1.04, "relaxation_energy_eV": 0.44, "mean_phonon_energy_meV": 13, "huang_rhys_factor": null, "classical_barrier_to_nonradiative_capture_eV": 0.2, "emission_peak_if_radiative_eV": 0.6, "emission_width_at_300_K_eV": 0.36}}, "structure": {"cell": {"a": 7.653, "b": 8.181, "c": 12.729, "beta": 124.59}, "sites": [["Sr", "4e", 0.2223, 0.1022, 0.2546], ["P", "4e", 0.1124, 0.6027, 0.0591], ["Te", "4e", 0.1226, 0.1913, 0.9482], ["Te", "4e", 0.2696, 0.715, 0.9503], ["Te", "4e", 0.3774, 0.0102, 0.7705]], "relaxed_in": "r²SCAN+rVV10", "starting_structure": "a calculated one from the Alexandria database"}, "ground_state": {"method": "r²SCAN+rVV10", "program": "our DFT code", "energy_above_hull_meV_per_atom": 32, "magnetic_order": "none"}, "notes_on_the_results": {"notes": ["Aligned by the mean electrostatic potential, HSE06's valence-band top lies 0.26 eV below r²SCAN+rVV10's, and its conduction-band bottom 0.17 eV above r²SCAN+rVV10's, whose gap is 1.42 eV with the supercell's settings. These values leave out spin–orbit coupling, which narrows the ground state's gap by 0.06 eV. Unless it is said below, a deep level stays put while those edges move, so its depth changes by that edge's shift.", "The level (+1/−1) takes more than one electron at once, but there the charge 0 lies 0.07 eV higher, so near that a negative U isn't shown. The level (−1/−3) takes more than one electron at once, but there the charge −2 lies 0.05 eV higher, so near that a negative U isn't shown.", "At a charge of +1, it has 1 P at 2.39 Å and 2 Te at 2.56 to 2.79 Å, where P had 1 P at 2.26 Å and 3 Te at 2.43 to 2.47 Å (of which 1 Te is now 3.12 Å away), and one Te atom has moved 0.8 Å away from the defect's site. At a charge of −1, it has 3 Te at 2.59 to 2.79 Å, where P had 1 P at 2.26 Å and 3 Te at 2.43 to 2.47 Å (of which 1 P is now 3.55 Å away), and lies 1.5 Å off the site. At a charge of −3, it has 3 Te at 2.62 to 3.13 Å and 1 P at 2.73 Å, where P had 1 P at 2.26 Å and 3 Te at 2.43 to 2.47 Å, and lies 0.8 Å off the site, and 2 Te atoms have moved 0.8 to 0.9 Å off their sites.", "These energies put the crystal 32 meV per atom above its competing phases of other formulas, so it is taken as level with them, which narrows the chemical potentials' range or fixes them.", "At a charge of −1 the defect can capture a hole from the valence-band top, which frees 1.04 eV. The atoms then move, by 15.8 amu^½ Å in mass-weighted distance, and give 0.44 eV to phonons, so the emission peaks at 0.60 eV. Of that relaxation, 0.04 eV is the correction for the cell's size, mostly for the ions' polarisation beyond it. The motion and its forces are only those within the cell. By the forces that set off that motion, the phonons' mean energy is 13 meV, and so the Huang–Rhys factor is 33. That makes the band 0.18 eV wide at half its height in the cold, and 0.36 eV at 300 K. The two states' parabolas cross 0.20 eV up, which is the classical barrier to capture without light. Any error in HSE06's gap passes into these energies. This capture is at the level (0/−1), 1.04 eV above the valence-band top and 0.81 eV below the conduction-band bottom. That isn't among the levels above, since the state at a charge of 0 misses being stable by 0.07 eV where it comes nearest. In that state, with one unpaired electron and 69% of the atoms' spin on four Te, it has 1 P at 2.45 Å and 3 Te at 2.60 to 2.92 Å, where P had 1 P at 2.26 Å and 3 Te at 2.43 to 2.47 Å. Stiff modes rule the phonons' mean energy, and far softer ones the atoms' motion, so that Huang–Rhys factor can't be trusted. In our tests in GaN, this method's emission peaks were 0.15 to 0.9 eV too low.", "That near the conduction-band bottom, and at so high a charge, (−1/−3) may not lie in the gap at all, given the error of the correction for the cell's size.", "The level (−1/−3) lies inside r²SCAN's own conduction band, and would leave the gap if it moved with that edge to HSE06's. Only the nearest neighbours are listed, so longer bonds may be left out."], "on_the_method": {"known_error": "Twenty donors' levels were 0.15 eV from measured ones on average, but the seven deeper than 0.1 eV were 0.4 off and the worst 1.4; formation energies were 0.5 eV off for Schottky and Frenkel pairs, nearly all in halides, and a like calculation of neutral oxygen vacancies was 0.8 eV off."}}, "run_times": {"this_property": ["Our DFT code, r²SCAN single point (20 atoms, 18 k-points): 14 s on 4 vCPUs (Intel Xeon).", "Our DFT code, r²SCAN single point (20 atoms, 60 k-points): 16 s on 16 vCPUs (AMD EPYC).", "Our DFT code, r²SCAN single point with band energies, 4 runs (20 atoms): from 18 s (36 k-points, bands at 4 k-points) to 29 s (18 k-points, bands at 70 k-points) on 16 vCPUs, summing to 96 s.", "Our DFT code, r²SCAN single point with band energies (20 atoms, 18 k-points, bands at 8 k-points): 21 s on 4 vCPUs (Intel Xeon).", "Our DFT code, HSE06 single point with band energies (20 atoms, 24 k-points, bands at 6 k-points): 9.5 min on 32 vCPUs (Intel Xeon).", "Our DFT code, r²SCAN DFPT Γ-point phonons, permittivity and Born charges with their ground state (20 atoms, 24 k-points, further k-points of its own for the field's response): 1.8 min on 16 vCPUs (AMD EPYC).", "pydefect, finite-size charge corrections, 22 runs: 2 to 3 s each on 4 vCPUs (AMD EPYC), summing to 56 s.", "Its runs, timed or not, include those on the perfect crystal, and any on an element, but not those behind its hull of competing phases."]}}